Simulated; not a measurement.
{"formula": "HfTiNb4", "space_group": "P-1", "property": "optical response and colour of a metal", "method": {"name": "r²SCAN", "program": "dft", "known_error": "In our tests on 21 metals, its reflectance near 633 nm missed the measured one by 4 percentage points in the median, but by 19 to 28 in copper, TiN and AuAl₂, and in an earlier test by 38 in VN."}, "notes": ["The spectrum is that of independent particles, without local fields or spin–orbit coupling. The free electrons' damping isn't calculated, but taken as 0.1 eV. The transitions between bands are smeared by 0.1 eV, and their lifetimes, which would smooth peaks and dips, are left out.", "A reflectance is a flat surface's at normal incidence, and the colour is that of its mirror reflection in daylight. They and ε are means over polarisations. The film is free-standing and has that mean ε, and the sunlight is AM1.5G. The sphere is far smaller than the wavelength, and a value for a range is a mean over photon energy.", "The lowest plasmon is taken as the first energy at which ε₁ rises through zero with an ε₂ under 2, or under 5 if that zero is sharp. The strongest peak of energy loss can lie far higher. Over 8 eV ε₁ often grazes zero, so the plasmon can be many eV wide, and another zero could have counted. Its energy hasn't been tested against measurement."], "structure": {"cell": {"a": 3.351, "b": 5.527, "c": 6.714, "alpha": 68.33, "beta": 88.18, "gamma": 75.13}, "sites": [["Hf", "1a", 0, 0, 0], ["Ti", "1b", 0, 0, 0.5], ["Nb", "2i", 0.3336, 0.3507, 0.6522], ["Nb", "2i", 0.3347, 0.3504, 0.1635]], "relaxed_in": "r²SCAN", "starting_structure": "a calculated one from the Alexandria database"}, "values": {"unscreened_plasma_energy_of_free_electrons_eV": 5.32, "least_unscreened_plasma_energy_over_polarisations_eV": 4.45, "polarisation_of_plasmon_and_onset": "in the direction in which the crystal conducts best", "lowest_plasmon_eV": 12.9, "interband_onset_eV": null, "reflectance_percent": {"450 nm": 53, "550 nm": 56, "633 nm": 64, "650 nm": 66}, "permittivity_at_633_nm": {"ε1": -9.4, "ε2": 18}, "interband_ε2": {"0.5 eV": 106, "0.75 eV": 75, "1 eV": 49, "1.25 eV": 41, "1.5 eV": 30, "2 eV": 17, "3 eV": 16, "5 eV": 14}, "plasmonic_quality_−ε1/ε2_at_633_nm": 0.53, "colour_CIELAB": {"L*": 80, "a*": 4, "b*": 4, "C*": 5}, "sunlight_absorbed_by_an_opaque_piece_percent": 32, "daylight_through_a_10_nm_film_percent": 24, "width_of_hyperbolic_range_eV": 0.0, "absorption_of_a_small_sphere_in_water_um2_per_um3": {"400 to 700 nm": 15, "700 to 1350 nm": 3.3}, "mean_interband_ε2_from_800_to_2500_nm": 57}, "ground_state": {"method": "r²SCAN", "program": "dft", "energy_above_hull_meV_per_atom": 65, "magnetic_order": "none"}, "notes_on_the_results": {"notes": ["The free electrons' plasma energy is 5.32 eV (5.8 at 25° from a, 5.6 at 23° from c and 4.5 nearly perpendicular to the ac plane). The plasmon is given for light polarised in the direction in which the crystal conducts best. With the transitions between bands, the lowest plasmon lies at 12.90 eV, where that polarisation's ε₁ rises through zero and ε₂, with the free electrons' part, is 1.7.", "For light polarised in the direction in which the crystal conducts best, the ε₂ of the transitions between bands is already over 1 at 0.3 eV, the lowest energy that is looked at, so no onset is given. A clear window, in which it stays under 1 just above the plasmon, is looked for only where the plasmon lies under 5 eV.", "At 633 nm, depending on the polarisation, the reflectance runs from 60 to 68%, a contrast of 7 points by the unrounded values.", "The absorption of a small sphere of it in water has no strong, clear peak between 0.5 and 5 eV, but rises to 38 μm² per μm³ by 5 eV. The sphere's plasmon needs ε₁ near −3.5 and a small ε₂.", "From 3.08 eV to 3.63 eV, ε₁ is negative for one polarisation and positive for another, and that is the widest of several such stretches. But to count as hyperbolic it has to be larger in size than ε₂ in both, and no such range is 0.05 eV wide. Within that stretch it comes nearest at 3.44 eV, where ε is −1.6 + 19i at 51° from b and 0.51 + 16i at 42° from c."]}, "run_times": {"this_property": ["r²SCAN single point with independent-particle optics (6 atoms, 624 k-points, 111 bands, k·p interpolation between the k-points): 31 s on 16 vCPUs (AMD EPYC)."]}}